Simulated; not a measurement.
{"formula": "ScSb", "space_group": "Fm-3m", "property": "Seebeck coefficient against doping and temperature", "of": {"carriers": "holes"}, "method": {"name": "Boltzmann equation at a constant relaxation time, on HSE06's bands with spin–orbit coupling, as our own script fitted them to its levels and r²SCAN's", "program": "The DFT code and BoltzTraP2 26.3.1", "known_error": "In our tests on five undoped semimetals at 300 K, it had the wrong sign in two, and missed the measured coefficients by 8 to 79 μV/K, while it gave another, Fe₂VAl, a false gap of about 1 eV. In later tests with the DFT code on ScAs and WSi₂, whose bands overlap by over 1 eV, it had the right signs, and missed their small coefficients by up to 7 μV/K. Our only test on a doped crystal whose bands overlap by over 0.1 eV in r²SCAN was Cu₃SbSe₄, which is really a semiconductor, and there it missed measured coefficients by up to 370 μV/K."}, "notes": ["Each mass is that of one parabolic band with as many holes and the same conductivity or Seebeck coefficient. Those are of the holes alone, and count the undoped crystal's own among them.", "While one sign of carrier conducts, the coefficient depends on how the relaxation time changes with energy, and not on its length. The second set of values has scattering in proportion to the density of states, which in doped crystals missed measurements by more, nearly always falling short, and sometimes had the wrong sign. Among undoped semimetals it had the measured sign in CoSi, NbP, NbAs, TaAs and ScAs, but on r²SCAN's bands not in Fe₂VAl.", "Doping only moves the Fermi level in the static crystal's bands, which is crude at 10²¹ per cm³. Phonon drag and polarons are left out, and whether the crystal can be so doped or so heated isn't calculated."], "caution": "Some of these results are doubtful; see the notes after them.", "values": {"net_doping_per_cm3": [1e+18, 1e+19, 1e+20, 1e+21], "seebeck_coefficient_microvolt_per_K": {"300 K": [-6, -6, -5, -1], "600 K": [-11, -11, -10, -2], "900 K": [-15, -15, -14, -1]}, "seebeck_coefficient_with_scattering_by_density_of_states_microvolt_per_K": {"300 K": [-1, -1, -1, -1], "600 K": [-2, -2, -2, -2], "900 K": [-3, -3, -3, -3]}, "conductivity_over_relaxation_time_1e18_per_ohm_m_s": {"300 K": [140, 140, 140, 130], "600 K": [140, 140, 140, 130], "900 K": [140, 140, 140, 130]}, "undoped_seebeck_coefficient_microvolt_per_K": {"300 K": -6, "600 K": -11, "900 K": -15}, "undoped_seebeck_coefficient_with_scattering_by_density_of_states_microvolt_per_K": {"300 K": -1, "600 K": -2, "900 K": -3}, "undoped_conductivity_over_relaxation_time_1e18_per_ohm_m_s": {"300 K": 140, "600 K": 140, "900 K": 140}, "undoped_carriers_of_each_sign_per_cm3": {"300 K": 6.3e+20, "600 K": 6.5e+20, "900 K": 6.8e+20}, "fermi_level_below_the_valence_band_top_eV": {"300 K": [1.1, 1.1, 1.12, 1.33], "600 K": [1.1, 1.1, 1.12, 1.33], "900 K": [1.1, 1.1, 1.12, 1.33]}, "conductivity_mass_in_electron_masses": {"300 K": [0.26, 0.26, 0.26, 0.32], "600 K": [0.26, 0.26, 0.27, 0.33], "900 K": [0.27, 0.27, 0.28, 0.33]}, "seebeck_mass_in_electron_masses": {"300 K": [0.33, 0.33, 0.33, 0.39], "600 K": [0.33, 0.33, 0.34, 0.39], "900 K": [0.34, 0.34, 0.35, 0.41]}, "overlap_of_these_bands_eV": 1.52}, "structure": {"cell": {"a": 5.859}, "sites": [["Sc", "4a", 0, 0, 0], ["Sb", "4b", 0.5, 0.5, 0.5]], "relaxed_in": "r²SCAN+rVV10", "starting_structure": "a measured one from the Crystallography Open Database"}, "ground_state": {"method": "r²SCAN+rVV10", "program": "dft", "energy_above_hull_meV_per_atom": 0, "magnetic_order": "none"}, "notes_on_the_results": {"notes": ["The bands are r²SCAN's, corrected by a fit to HSE06's own levels at 98 k-points. Near the edges the fit misses a point that is left out of it by about 24 meV, on average.", "The bands have an overlap of 1.52 eV, against an overlap of 1.28 eV in r²SCAN with spin–orbit coupling. A narrow gap or an overlap can change much with the method, and these results with it.", "Within 0.3 eV of their top, the valence bands have maxima at Γ (one valley, shared by 2 bands).", "BoltzTraP2 interpolated the bands from 613 k-points that symmetry leaves distinct, and misses further points in and around the overlap by about 2 meV.", "If the real crystal has a gap, even HSE06 may leave it too narrow or closed, since the structure was relaxed without one, which can move the bonds that set it.", "The undoped crystal's own electrons and holes change the coefficient by 10 μV/K or more up to 10²¹ per cm³ at 300 K, up to 10²¹ at 600 K and up to 10²¹ at 900 K, and the second set's often at heavier doping and lower temperature too. Those values, of which some even have their sign reversed, hang on the overlap, and on giving electrons and holes the same relaxation time.", "The undoped values hang on the overlap, and the coefficient above all on the assumption that electrons and holes have the same relaxation time.", "No doping that was calculated gives the coefficient the carriers' own sign, so they have no power factor."]}, "run_times": {"this_property": ["r²SCAN single point, 2 runs (2 atoms): 5 s (6×6×6 k-mesh) and 6 s (16×16×16 k-mesh) on 4 vCPUs (AMD EPYC).", "r²SCAN single point with band energies (2 atoms, 1,024 k-points, bands at 145 k-points): 5 s on 4 vCPUs (AMD EPYC).", "r²SCAN+SOC single point with band energies, 8 runs (2 atoms, 1,024 k-points): from 5 s (bands at 5 k-points) to 21 s (bands at 241 k-points) on 4 vCPUs (AMD EPYC), summing to 80 s.", "Gaussian-process model of a hybrid's correction to the bands, 5 runs: 2 to 3 s each on 4 vCPUs (AMD EPYC), summing to 11 s.", "HSE06+SOC single point with band energies, 4 runs (2 atoms, 5×5×5 k-mesh, light settings): from 1.7 min (bands at 20 k-points) to 2.5 min (bands at 28 k-points) on 16 vCPUs (AMD EPYC), summing to 8.4 min.", "BoltzTraP2, band interpolation and Boltzmann transport (2 atoms, 8 bands, 613 irreducible k-points): 50 s on 4 vCPUs (AMD EPYC).", "BoltzTraP2, band interpolation and search for valleys (2 atoms, 8 bands, 613 irreducible k-points): 45 s on 4 vCPUs (AMD EPYC).", "Together these used 2.5 vCPU-hours."]}}